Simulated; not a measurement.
{"formula": "BaAsO3", "space_group": "P1", "property": "relaxed structure and formation energy", "method": {"name": "r²SCAN", "program": "dft", "known_error": "On oxides and halides in our tests, it missed measured formation enthalpies by 0.07 eV per atom and volumes by 1% on average. Its competing phases and elements may have used any of our builds. Put on one zero, their energies agreed within 0.13 meV per atom in nine of ten, but about one magnetic run in fifty ended in another state."}, "notes": ["The hull is built from a list of measured and predicted phases of these elements, in the same method. Most of those were relaxed by a learned potential and then loosely by DFT, which in a few left the potential's cell as it was.", "A label such as Ba1 counts that element's sites, in the structure's order.", "The formation energy is relative to bcc Ba, black As (not its usual form) and O₂ molecules.", "The gap in r²SCAN is typically 20 to 30% too narrow, by our tests."], "caution": "Some of these results are doubtful; see the notes after them.", "values": {"formation_energy_eV_per_atom": -2.25, "energy_above_hull_meV_per_atom": 81, "cohesive_energy_eV_per_atom": 4.94, "band_gap_eV": 4.04, "gap_is_direct": false, "least_direct_gap_eV": 4.23, "density_g_per_cm3": 4.67, "volume_Å3_per_atom": 18.49, "magnetic_order": "none", "dimensions_of_bonding": 3, "is_polar": true, "nearest_neighbours_Å": {"As–O": 1.67, "Ba–O": 2.63}, "neighbours": {"Ba1": "8 O (6 at 2.63 to 2.86 and 2 at 3.35 to 3.43 Å) [1 more O at 3.70 Å]", "Ba2": "8 O at 2.64 to 3.25 Å and 2 As at 3.36 and 3.57 Å [2 more As at 3.96 to 4.06 Å]", "As1": "4 O (1 at 1.67, 2 at 1.68 and 1 at 1.75 Å) [AsO₄ tetrahedron, angles 103 to 119°]", "As2": "3 O (2 at 1.73 and 1 at 1.95 Å, the nearest two 105° apart) and 3 Ba (1 at 3.36, 1 at 3.57 and 1 at 3.59 Å)", "O1, O2 and O6": "1 As at 1.68 to 1.73 Å and 3 Ba (2 at 2.63 to 2.77 and 1 at 3.12 to 3.43 Å)", "O3": "1 As at 1.67 Å and 2 Ba at 2.71 and 2.82 Å", "O4": "2 As at 1.75 and 1.95 Å (123° apart) and 2 Ba at 2.86 and 3.25 Å", "O5": "1 As at 1.73 Å and 3 Ba (1 at 2.73, 1 at 2.85 and 1 at 2.87 Å)"}, "lowest_mixture_of_other_formulas": [{"formula": "Ba3(AsO4)2", "space_group": "R-3m", "share_of_atoms": 0.765, "formation_energy_eV_per_atom": -2.524, "structure_is_from": "the Materials Project"}, {"formula": "Ba2As6O11", "space_group": "P-1", "share_of_atoms": 0.224, "formation_energy_eV_per_atom": -1.792, "structure_is_from": "the Materials Project"}, {"formula": "As", "share_of_atoms": 0.012}], "energy_above_that_mixture_meV_per_atom": 81}, "structure": {"cell": {"a": 5, "b": 5.598, "c": 7.344, "alpha": 107.99, "beta": 108.16, "gamma": 89.46}, "sites": [["Ba", "1a", 0, 0, 0], ["Ba", "1a", 0.2046, 0.6677, 0.465], ["As", "1a", 0.5173, 0.4903, -0.0176], ["As", "1a", 0.6367, 0.1814, 0.5643], ["O", "1a", 0.2998, 0.0994, 0.3915], ["O", "1a", 0.3439, 0.6889, 0.8653], ["O", "1a", 0.3907, 0.4021, 0.1387], ["O", "1a", 0.5147, 0.2047, 0.7962], ["O", "1a", 0.7669, 0.8968, 0.5734], ["O", "1a", 0.8583, 0.6039, 0.0954]], "relaxed_in": "r²SCAN", "before_relaxation": {"source": "a calculated one from the Open Quantum Materials Database", "space_group": "P1", "cell": {"a": 4.794, "b": 5.798, "c": 6.726, "alpha": 101.75, "beta": 102.05, "gamma": 93.08}, "sites": [["Ba", "1a", 0, 0, 0], ["Ba", "1a", 0.0333, 0.5732, 0.4638], ["As", "1a", 0.4565, 0.4796, 0.0041], ["As", "1a", 0.5329, 0.0937, 0.549], ["O", "1a", 0.1684, 0.0347, 0.4308], ["O", "1a", 0.2048, 0.6074, 0.8592], ["O", "1a", 0.3567, 0.3873, 0.2072], ["O", "1a", 0.5036, 0.2025, 0.8522], ["O", "1a", 0.6294, 0.8245, 0.6058], ["O", "1a", 0.7666, 0.6556, 0.1026]]}}, "notes_on_the_results": {"notes": ["DFT reaches this structure both by itself and after a learned potential has taken the relaxation's first steps. No distortion of lower symmetry was looked for, except any that an order of spins or orbitals brings, so the crystal may be unstable against one.", "The crystal's relaxation moved far from the starting structure.", "Through its 8 O, Ba1 shares faces with 2 Ba, edges with 2 Ba and 3 As, and corners with 4 Ba and 3 As. Through its 8 O, Ba2 shares faces with 2 Ba and 1 As, edges with 2 Ba, and corners with 4 Ba and 6 As. Through its 4 O, As1 shares edges with 2 Ba, and corners with 6 Ba and 1 As (As–O–As 123°). Through its 3 O, As2 shares a face with 1 Ba, an edge with 1 Ba, and corners with 3 Ba and 1 As (As–O–As 123°).", "Another structure of this formula, one built by analogy with a form of BaBiO₃, in space group Fm-3m, lies 247 meV per atom above the crystal.", "No moments survive from a start with parallel spins.", "The band gap is indirect, from a point near k = (0.23, 0.45, −0.04) to the zone-boundary point k = (0, 0, 0.5). The least direct gap lies at the zone-boundary point k = (0, 0.5, 0). Here k is in the reciprocal axes of the conventional cell."]}, "run_times": {"relaxation_and_ground_state": ["The learned potential PET-MAD, first guess at the structure, which DFT may not use (10 atoms): 13 s on 4 vCPUs (AMD EPYC).", "r²SCAN single point, 2 runs (10 atoms, spin-polarised): 13 s (48 k-points) and 19 s (60 k-points) on 4 vCPUs (AMD EPYC).", "r²SCAN single point (10 atoms, 240 k-points): 12 s on 16 vCPUs (AMD EPYC).", "r²SCAN relaxation (10 atoms, 48 k-points, 9 steps): 13 s on 16 vCPUs (AMD EPYC).", "r²SCAN relaxation, 2 runs (10 atoms, 36 k-points): 13 s (2 steps) and 27 s (12 steps) on 4 vCPUs (AMD EPYC).", "r²SCAN single point with band energies (10 atoms, 48 k-points, bands at 214 k-points): 16 s on 16 vCPUs (AMD EPYC).", "r²SCAN single point with band energies, 2 runs (10 atoms, 48 k-points): 12 s (bands at 15 k-points) and 29 s (bands at 70 k-points) on 4 vCPUs (AMD EPYC).", "Together these used 19 vCPU-minutes."]}}